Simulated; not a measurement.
{"case": "Zn in place of Ga or In at the interface of In₀.₂₅Ga₀.₇₅As on GaAs(001)", "method": "The results below are calculated by density functional theory, and not measured. Each follows the name of its functional. The learned potential PET-MAD relaxed 109 starting structures. From its lowest and displacements of the best, r²SCAN in our DFT code (PAW, 500 eV, Gaussian smearing of 0.1 eV) relaxed 22 to 0.02 eV/Å on a shifted 3×3 k-mesh, and gave the listed sites' values on 7×7. The cell keeps the clean superlattice's size. HSE06, also in our DFT code, ran on the whole cell at r²SCAN's structures. Its value is its difference from r²SCAN on 2×2, added to r²SCAN's. Taking that on 2×2 with another shift instead moves the energies and shifts that are given by up to 0.02 eV. For 4 of HSE06's sites our DFT code warned that a state with a gap or unpaired electrons might lie lower, which wasn't pursued. Band edges are the bulk crystal's in the same functional, placed in the cell by the potential at its atoms. For the lower density, only each region's lowest site, and any undistorted rival of a distorted one, were relaxed again by r²SCAN in a wider cell, with spin where they had it and values on 4×4. The meshes leave a change of under about 0.03 eV between the densities unresolved. A site has spin only where a moment is given. Nothing has spin–orbit coupling.", "check_against_measurements": "Eight partition energies, of B, P and As between Si or Ge and SiGe and of Be and Zn at junctions on GaAs and InP, were compared with values worked out from measured concentrations, after scaling to the measured alloy where that differed. r²SCAN had the preferred side right in all eight and missed them by 0.05 eV (root mean square), and HSE06 by 0.07 eV, against 0.12 eV for guessing no preference. Arsenic was tested only against Ge, and the values on Si are means over two ordered alloys, of which that with 25% Ge gave P no preference. No measurement tested the segregation energies to the interface itself, the shifts, the offsets, any interstitial, any other dopant or host, or any other sort of junction.", "numerical_checks": "In 13 cases at such junctions, r²SCAN single points in VASP came within 0.02 eV of our DFT code's for one segregation energy each and any shift, and a finer k-mesh moved those by up to 0.02 eV. A longer search found no lower site for that energy. In eight more, with Li, Na, Cu, Br, Tl, Pb, Sc and Cd, r²SCAN in VASP came within 0.03 eV.", "limits": "This is one ordered interface at 0 K, with one dopant atom in each cell. It has no steps, dislocations, vacancies, clusters or second phases, which can dominate a real sample, and nothing tests whether so much of the dopant would dissolve.", "interface": "Calculated figures here are r²SCAN's, unless another method is named. The cell is a coherent (001) superlattice of 28 Å of GaAs and 29 Å of In₀.₂₅Ga₀.₇₅As, in the zinc-blende structure, at r²SCAN's lattice constant of GaAs (a = 5.667 Å). The In₀.₂₅Ga₀.₇₅As is compressed by 2.0% in the plane. The In₀.₂₅Ga₀.₇₅As is an ordered stand-in for the random alloy, in which every As has one In and three Ga neighbours. Its cation planes are alternately half In and pure Ga, and the boundary is taken at the plane of Ga before the first with In. The atoms and the period were relaxed in r²SCAN from the ideal lattice's sites. No intermixed or stepped interface was tried, and there are no dislocations.", "definitions": "The segregation energy is that of the cell with Zn on the lowest site found at the interface, less that with it on the lowest found in one side's interior, both in place of Ga or In. It is negative where the dopant prefers the interface, which reaches from about 3.5 Å under the boundary to 3.7 Å over it. The boundary is the height at which GaAs, below, meets In₀.₂₅Ga₀.₇₅As. The energies in sites count from that lowest site at the interface. Every cell is neutral and has one dopant, so in an interior too the dopants form a sheet. Its carriers can pass to the other side, 1 to 2 nm away, so that reference isn't a bulk crystal's at a set Fermi level. The shift is the rise that the dopant gives to the bands of In₀.₂₅Ga₀.₇₅As against those of GaAs, from the electrostatic potential at each side's deep atoms, followed along its slope to the boundary. Only one of the cell's two interfaces is doped. An offset is the edge of In₀.₂₅Ga₀.₇₅As less that of GaAs. Sites that replace different atoms are compared at the chemical potentials that the crystals GaAs and InGa₃As₄ set. It wasn't tried in place of As or as an interstitial, where it may lie lower.", "dopant_density_in_1e14_per_cm2": 1.56, "segregation_energy_eV": {"from the interior of GaAs": {"r2SCAN": -0.13, "HSE06": -0.13}, "from the interior of In₀.₂₅Ga₀.₇₅As": {"r2SCAN": 0.03, "HSE06": 0.03}}, "band_offset_shift_eV": {"r2SCAN": null, "HSE06": null}, "lowest_site_at_the_interface": {"relaxed_in": "r2SCAN", "place": "the second atomic layer of In₀.₂₅Ga₀.₇₅As", "sort": "in place of Ga", "height_over_the_boundary_A": 3.0, "neighbours": "4 As at 2.43 to 2.44 Å", "replaces_atom": 87}, "partition_energy_eV": {"inside In₀.₂₅Ga₀.₇₅As less inside GaAs": {"r2SCAN": -0.16, "HSE06": -0.16}}, "band_offsets_eV": {"r2SCAN": {"clean": {"valence": 0.11, "conduction": -0.23}}, "HSE06": {"clean": {"valence": 0.12, "conduction": -0.24}}}, "at_a_lower_density_in_r2SCAN": {"dopant_density_in_1e14_per_cm2": 0.78, "segregation_energy_eV": {"from the interior of GaAs": -0.1, "from the interior of In₀.₂₅Ga₀.₇₅As": 0.04}, "band_offset_shift_eV": null, "neighbours_at_the_interface": "4 As at 2.44 Å"}, "sites": [{"relaxed_in": "r2SCAN", "place": "the interior of GaAs", "sort": "in place of Ga", "height_over_the_boundary_A": -14.2, "neighbours": "4 As at 2.43 Å", "replaces_atom": 37, "counts_as_the_interface": false, "energy_eV": {"r2SCAN": 0.13, "HSE06": 0.13}}, {"relaxed_in": "r2SCAN", "place": "the seventh atomic layer of GaAs", "sort": "in place of Ga", "height_over_the_boundary_A": -8.5, "neighbours": "4 As at 2.43 Å", "replaces_atom": 55, "counts_as_the_interface": false, "energy_eV": {"r2SCAN": 0.13}}, {"relaxed_in": "r2SCAN", "place": "the third atomic layer of GaAs", "sort": "in place of Ga", "height_over_the_boundary_A": -2.9, "neighbours": "4 As at 2.42 Å", "replaces_atom": 69, "counts_as_the_interface": true, "energy_eV": {"r2SCAN": 0.13}, "band_offset_shift_eV": {"r2SCAN": null}}, {"relaxed_in": "r2SCAN", "place": "the third atomic layer of GaAs", "sort": "in place of Ga", "height_over_the_boundary_A": -2.8, "neighbours": "4 As at 2.43 Å", "replaces_atom": 71, "counts_as_the_interface": true, "energy_eV": {"r2SCAN": 0.1}, "band_offset_shift_eV": {"r2SCAN": null}}, {"relaxed_in": "r2SCAN", "place": "the first atomic layer of GaAs", "sort": "in place of Ga", "height_over_the_boundary_A": 0.0, "neighbours": "4 As at 2.42 to 2.43 Å", "replaces_atom": 77, "counts_as_the_interface": true, "energy_eV": {"r2SCAN": 0.08, "HSE06": 0.07}, "band_offset_shift_eV": {"r2SCAN": null, "HSE06": null}}, {"relaxed_in": "r2SCAN", "place": "the second atomic layer of In₀.₂₅Ga₀.₇₅As", "sort": "in place of Ga", "height_over_the_boundary_A": 3.0, "neighbours": "4 As at 2.43 to 2.44 Å", "replaces_atom": 87, "counts_as_the_interface": true, "energy_eV": {"r2SCAN": 0.0, "HSE06": 0.0}, "band_offset_shift_eV": {"r2SCAN": null, "HSE06": null}}, {"relaxed_in": "r2SCAN", "place": "the interior of In₀.₂₅Ga₀.₇₅As", "sort": "in place of Ga", "height_over_the_boundary_A": 11.8, "neighbours": "4 As at 2.43 Å", "replaces_atom": 109, "counts_as_the_interface": false, "energy_eV": {"r2SCAN": 0.03}}, {"relaxed_in": "r2SCAN", "place": "the interior of In₀.₂₅Ga₀.₇₅As", "sort": "in place of Ga", "height_over_the_boundary_A": 14.7, "neighbours": "4 As at 2.44 Å", "replaces_atom": 119, "counts_as_the_interface": false, "energy_eV": {"r2SCAN": -0.03, "HSE06": -0.03}}], "change_in_an_electrons_potential_energy": {"about": "In r²SCAN, with the dopant on that lowest site: the median over the other atoms in slices of 4 Å, against the deep atoms of GaAs.", "height_over_the_boundary_A": [-26, -22, -18, -14, -10, -6, -2, 1, 6, 10, 14, 18, 22, 26, 29], "eV": [-0.03, -0.03, -0.02, 0.0, 0.03, 0.07, 0.13, 0.2, 0.17, 0.04, 0.0, -0.02, -0.04, -0.04, -0.04]}, "why_null": ["For r²SCAN's shift, HSE06's shift, the lower density's shift and a shift in sites: the doped cell has a partly filled band or bent bands, so that the shift depends on where it's read."], "structures": {"about": "Cartesian positions in Å, both relaxed in r²SCAN. The doped one has the lowest site at the interface, and began from PET-MAD's relaxed structure. Atoms count from 1.", "cell": [[8.0147, 0.0, 0.0], [0.0, 8.0147, 0.0], [0.0, 0.0, 57.7388]], "boundary_z": 27.62, "clean": ["As 4.007 2.028 0.699", "As -0.001 6.035 0.699", "As 4.007 5.987 0.699", "As -0.001 1.980 0.699", "Ga -0.001 0.000 2.137", "Ga 4.007 4.008 2.137", "Ga 4.007 0.000 2.095", "Ga -0.001 4.007 2.095", "As 2.012 0.000 3.533", "As 6.020 4.007 3.533", "As 6.001 0.000 3.533", "As 1.994 4.007 3.533", "Ga 2.003 2.004 4.950", "Ga 6.010 6.011 4.950", "Ga 2.003 6.011 4.950", "Ga 6.011 2.004 4.950", "As 4.007 2.006 6.367", "As 0.000 6.014 6.367", "As 4.007 6.008 6.367", "As 0.000 2.001 6.367", "Ga 0.000 0.000 7.786", "Ga 4.007 4.007 7.786", "Ga 4.007 0.000 7.781", "Ga -0.001 4.007 7.781", "As 2.004 0.000 9.200", "As 6.011 4.007 9.201", "As 6.010 0.000 9.201", "As 2.002 4.007 9.201", "Ga 2.003 2.003 10.618", "Ga 6.010 6.011 10.617", "Ga 2.003 6.011 10.617", "Ga 6.011 2.004 10.618", "As 4.007 2.003 12.034", "As 0.000 6.011 12.034", "As 4.007 6.010 12.034", "As 0.000 2.003 12.034", "Ga 0.000 0.000 13.451", "Ga 4.007 4.007 13.451", "Ga 4.007 -0.001 13.451", "Ga 0.000 4.007 13.451", "As 2.003 -0.001 14.868", "As 6.010 4.007 14.868", "As 6.011 0.000 14.868", "As 2.004 4.007 14.868", "Ga 2.003 2.003 16.285", "Ga 6.011 6.011 16.285", "Ga 2.003 6.010 16.285", "Ga 6.011 2.003 16.285", "As 4.007 2.002 17.702", "As 0.000 6.009 17.702", "As 4.007 6.011 17.702", "As 0.000 2.004 17.702", "Ga 0.000 -0.001 19.116", "Ga 4.007 4.007 19.117", "Ga 4.007 -0.001 19.121", "Ga 0.000 4.006 19.121", "As 2.001 -0.001 20.536", "As 6.008 4.007 20.536", "As 6.013 -0.001 20.536", "As 2.006 4.006 20.536", "Ga 2.003 2.003 21.953", "Ga 6.011 6.010 21.953", "Ga 2.003 6.010 21.952", "Ga 6.010 2.003 21.953", "As 4.007 1.994 23.369", "As -0.001 6.001 23.369", "As 4.007 6.020 23.369", "As -0.001 2.012 23.369", "Ga -0.001 -0.001 24.765", "Ga 4.007 4.007 24.765", "Ga 4.006 0.000 24.808", "Ga -0.001 4.007 24.808", "As 1.979 0.000 26.203", "As 5.986 4.007 26.203", "As 6.034 -0.001 26.203", "As 2.027 4.007 26.203", "Ga 2.003 2.003 27.622", "Ga 6.010 6.011 27.622", "Ga 2.002 6.011 27.622", "Ga 6.010 2.003 27.622", "As 4.006 1.900 29.031", "As -0.001 5.907 29.031", "As 4.006 6.116 29.031", "As -0.001 2.108 29.031", "In -0.002 0.000 30.529", "In 4.005 4.008 30.529", "Ga 4.006 0.001 30.583", "Ga -0.002 4.008 30.583", "As 2.067 0.001 32.084", "As 6.074 4.008 32.084", "As 5.945 0.001 32.084", "As 1.937 4.008 32.084", "Ga 2.002 2.005 33.498", "Ga 6.009 6.012 33.498", "Ga 2.002 6.012 33.497", "Ga 6.009 2.004 33.498", "As 4.006 1.923 34.911", "As -0.002 5.930 34.911", "As 4.005 6.093 34.911", "As -0.002 2.086 34.911", "In -0.001 0.001 36.434", "In 4.006 4.009 36.435", "Ga 4.006 0.001 36.441", "Ga -0.002 4.008 36.442", "As 2.079 0.001 37.966", "As 6.086 4.008 37.966", "As 5.934 0.001 37.965", "As 1.926 4.008 37.966", "Ga 2.003 2.005 39.379", "Ga 6.010 6.012 39.380", "Ga 2.002 6.012 39.379", "Ga 6.010 2.004 39.379", "As 4.006 1.927 40.793", "As -0.001 5.934 40.793", "As 4.006 6.090 40.793", "As -0.001 2.083 40.793", "In 0.000 0.001 42.320", "In 4.008 4.008 42.320", "Ga 4.007 0.001 42.320", "Ga 0.000 4.008 42.320", "As 2.081 0.001 43.848", "As 6.089 4.008 43.848", "As 5.933 0.001 43.847", "As 1.925 4.008 43.847", "Ga 2.003 2.005 45.261", "Ga 6.011 6.012 45.262", "Ga 2.003 6.012 45.261", "Ga 6.010 2.004 45.261", "As 4.007 1.928 46.675", "As 0.000 5.936 46.675", "As 4.007 6.088 46.675", "As 0.000 2.080 46.675", "In 0.000 0.001 48.206", "In 4.008 4.008 48.207", "Ga 4.007 0.001 48.199", "Ga 0.000 4.008 48.199", "As 2.085 0.001 49.730", "As 6.093 4.008 49.730", "As 5.930 0.000 49.729", "As 1.923 4.008 49.730", "Ga 2.004 2.004 51.143", "Ga 6.011 6.012 51.143", "Ga 2.004 6.011 51.143", "Ga 6.011 2.004 51.143", "As 4.007 1.939 52.557", "As 0.000 5.947 52.557", "As 4.007 6.076 52.557", "As 0.000 2.068 52.557", "In 0.000 0.000 54.111", "In 4.007 4.007 54.112", "Ga 4.007 0.000 54.058", "Ga 0.000 4.007 54.058", "As 2.108 0.000 55.610", "As 6.115 4.007 55.610", "As 5.906 0.000 55.609", "As 1.899 4.008 55.610", "Ga 2.003 2.004 57.019", "Ga 6.011 6.011 57.019", "Ga 2.003 6.011 57.019", "Ga 6.010 2.004 57.019"], "doped": ["As 4.004 2.044 0.682", "As -0.004 6.051 0.682", "As 4.004 6.003 0.682", "As -0.004 1.996 0.682", "Ga -0.004 0.016 2.121", "Ga 4.004 4.024 2.121", "Ga 4.004 0.016 2.078", "Ga -0.004 4.023 2.078", "As 2.010 0.016 3.517", "As 6.017 4.024 3.517", "As 5.998 0.016 3.517", "As 1.990 4.024 3.517", "Ga 2.000 2.020 4.934", "Ga 6.007 6.027 4.934", "Ga 2.000 6.027 4.934", "Ga 6.007 2.020 4.934", "As 4.004 2.023 6.351", "As -0.004 6.030 6.351", "As 4.004 6.024 6.351", "As -0.004 2.017 6.351", "Ga -0.004 0.016 7.770", "Ga 4.004 4.024 7.770", "Ga 4.004 0.016 7.765", "Ga -0.004 4.024 7.766", "As 2.001 0.016 9.185", "As 6.008 4.024 9.185", "As 6.006 0.016 9.185", "As 1.999 4.024 9.185", "Ga 2.000 2.020 10.602", "Ga 6.007 6.027 10.602", "Ga 2.000 6.027 10.602", "Ga 6.007 2.020 10.602", "As 4.004 2.020 12.020", "As -0.004 6.028 12.019", "As 4.004 6.027 12.020", "As -0.004 2.020 12.019", "Ga -0.003 0.016 13.437", "Ga 4.004 4.024 13.437", "Ga 4.004 0.016 13.437", "Ga -0.003 4.024 13.436", "As 2.000 0.017 14.854", "As 6.008 4.024 14.854", "As 6.008 0.017 14.854", "As 2.000 4.024 14.854", "Ga 2.000 2.021 16.272", "Ga 6.008 6.027 16.272", "Ga 2.000 6.027 16.272", "Ga 6.008 2.020 16.272", "As 4.004 2.020 17.688", "As -0.003 6.026 17.689", "As 4.004 6.028 17.688", "As -0.003 2.022 17.689", "Ga -0.004 0.017 19.105", "Ga 4.004 4.024 19.105", "Ga 4.004 0.017 19.107", "Ga -0.004 4.024 19.111", "As 1.999 0.017 20.521", "As 6.005 4.024 20.523", "As 6.008 0.017 20.521", "As 2.003 4.024 20.523", "Ga 2.002 2.019 21.942", "Ga 6.006 6.029 21.942", "Ga 2.002 6.029 21.942", "Ga 6.005 2.019 21.942", "As 4.004 2.010 23.357", "As -0.003 6.023 23.350", "As 4.004 6.038 23.357", "As -0.003 2.025 23.350", "Ga -0.003 0.017 24.760", "Ga 4.004 4.024 24.760", "Ga 4.004 0.017 24.806", "Ga -0.003 4.024 24.782", "As 1.976 0.016 26.192", "As 5.997 4.024 26.175", "As 6.032 0.016 26.192", "As 2.012 4.024 26.175", "Ga 2.016 2.031 27.616", "Ga 5.993 6.018 27.616", "Ga 2.015 6.017 27.616", "Ga 5.993 2.030 27.616", "As 4.004 1.888 29.005", "As -0.003 5.935 29.017", "As 4.004 6.158 29.006", "As -0.003 2.111 29.017", "In -0.002 0.016 30.559", "In 4.004 4.023 30.468", "Zn 4.005 0.016 30.574", "Ga -0.004 4.023 30.563", "As 2.089 0.016 32.075", "As 6.062 4.024 32.060", "As 5.921 0.016 32.074", "As 1.946 4.024 32.060", "Ga 1.987 2.006 33.469", "Ga 6.020 6.042 33.469", "Ga 1.988 6.042 33.469", "Ga 6.020 2.006 33.469", "As 4.004 1.940 34.884", "As -0.004 5.930 34.905", "As 4.004 6.106 34.885", "As -0.003 2.116 34.905", "In -0.003 0.016 36.401", "In 4.004 4.023 36.403", "Ga 4.004 0.016 36.407", "Ga -0.003 4.023 36.437", "As 2.076 0.017 37.942", "As 6.077 4.024 37.953", "As 5.932 0.017 37.942", "As 1.931 4.024 37.953", "Ga 2.001 2.017 39.356", "Ga 6.006 6.031 39.356", "Ga 2.002 6.031 39.356", "Ga 6.006 2.017 39.356", "As 4.004 1.940 40.775", "As -0.003 5.951 40.772", "As 4.004 6.109 40.775", "As -0.004 2.098 40.772", "In -0.004 0.017 42.298", "In 4.004 4.024 42.296", "Ga 4.003 0.017 42.302", "Ga -0.004 4.025 42.297", "As 2.076 0.017 43.829", "As 6.085 4.025 43.827", "As 5.930 0.017 43.829", "As 1.922 4.025 43.827", "Ga 1.999 2.022 45.241", "Ga 6.007 6.028 45.241", "Ga 1.999 6.028 45.241", "Ga 6.007 2.021 45.241", "As 4.003 1.945 46.656", "As -0.004 5.951 46.656", "As 4.003 6.104 46.656", "As -0.004 2.097 46.656", "In -0.004 0.017 48.187", "In 4.003 4.024 48.187", "Ga 4.003 0.017 48.180", "Ga -0.004 4.024 48.181", "As 2.081 0.017 49.711", "As 6.088 4.024 49.712", "As 5.926 0.017 49.711", "As 1.918 4.024 49.712", "Ga 2.000 2.020 51.125", "Ga 6.007 6.028 51.125", "Ga 2.000 6.028 51.125", "Ga 6.007 2.020 51.125", "As 4.003 1.956 52.539", "As -0.004 5.964 52.539", "As 4.003 6.092 52.539", "As -0.004 2.084 52.539", "In -0.004 0.017 54.094", "In 4.003 4.024 54.094", "Ga 4.003 0.017 54.040", "Ga -0.004 4.024 54.040", "As 2.104 0.016 55.592", "As 6.112 4.023 55.592", "As 5.902 0.016 55.592", "As 1.895 4.024 55.592", "Ga 2.000 2.020 57.002", "Ga 6.007 6.027 57.002", "Ga 2.000 6.027 57.002", "Ga 6.007 2.020 57.002"]}, "run_times": ["r²SCAN relaxation in our DFT code, 23 runs (160 atoms): 259 to 879 s each on 16 vCPUs (AMD EPYC).", "search of the dopant's sites with the learned potential PET-MAD (160 atoms): 143 s on 16 vCPUs (Intel Xeon).", "r²SCAN single point in our DFT code, 12 runs (2 to 160 atoms): 5 to 240 s each on 16 vCPUs (AMD EPYC, Intel Xeon).", "r²SCAN single point in our DFT code, 17 runs (160 atoms): 225 to 559 s each on 32 vCPUs (AMD EPYC).", "HSE06 single point in our DFT code, 10 runs (160 atoms): 188 to 228 s each on 32 vCPUs (AMD EPYC).", "r²SCAN relaxation in our DFT code, 4 runs (320 atoms): 176 to 467 s each on 32 vCPUs (AMD EPYC).", "r²SCAN single point in our DFT code, 4 runs (320 atoms): 528 to 1,099 s each on 60 vCPUs (AMD EPYC, Intel Xeon).", "r²SCAN band edges of a bulk crystal in our DFT code, 4 runs (2 to 8 atoms): 2 to 16 s each on 16 vCPUs (AMD EPYC).", "HSE06 band edges of a bulk crystal in our DFT code, 2 runs (2 to 8 atoms): 8 to 35 s each on 16 vCPUs (AMD EPYC)."]}